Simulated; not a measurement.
{"material": "an amorphous solid of 21.0% Se, 79.0% Te by atoms", "nominal_atomic_percent": {"Se": 21.0, "Te": 79.0}, "how_its_cells_were_made": "A learned potential (a NEP) cooled 6 melts of about 100 atoms (starting temperature 1200 K) at 0.7 K/ps, under 0.3 GPa, and another, PET-MAD, annealed them. VASP, in r²SCAN+rVV10 without spin, then relaxed each glass's atoms and volume at 0 K. The melts were cooled under a load, which was chosen to bring six trial glasses near their measured densities. So fast a quench leaves more disorder than a real glass has, and the composition may really crystallise or unmix.", "cell": "Number 3 of 6. One cell's values scatter about the glass's.", "atoms_in_the_cell": {"Se": 21, "Te": 79}, "structure": {"method": "A learned potential's quench, last relaxed in r²SCAN+rVV10 by our DFT code.", "cubic_cell_side_angstrom": 15.158, "positions_angstrom": {"Se": [[2.23, 12.32, 2.0], [13.46, 11.51, 11.44], [4.97, 5.55, 9.49], [11.43, 12.36, 1.49], [10.09, 3.96, 0.12], [7.14, 0.5, 10.74], [11.81, 8.0, 11.74], [15.1, 8.95, 1.59], [12.62, 3.87, 4.2], [4.35, 11.33, 5.87], [7.99, 3.59, 8.28], [1.71, 3.69, 10.54], [10.86, 13.79, 5.5], [7.43, 1.34, 13.07], [8.57, 7.88, 4.44], [2.15, 0.88, 6.58], [2.69, 7.64, 10.84], [4.29, 7.14, 2.19], [9.9, 4.63, 5.92], [0.12, 7.24, 8.35], [11.65, 8.46, 0.52]], "Te": [[12.48, 11.62, 13.94], [10.54, 13.76, 8.31], [1.44, 12.29, 8.35], [3.84, 13.44, 11.61], [15.01, 3.22, 3.68], [13.35, 14.52, 8.53], [3.4, 3.17, 3.05], [11.56, 1.45, 5.0], [11.92, 6.24, 1.68], [2.38, 1.37, 0.89], [8.94, 3.8, 3.73], [15.15, 1.67, 12.94], [12.6, 5.76, 12.93], [3.29, 4.08, 12.51], [9.51, 9.44, 1.66], [6.95, 2.16, 5.02], [8.18, 5.09, 12.03], [4.03, 11.72, 9.52], [7.14, 11.8, 10.92], [13.19, 5.12, 10.19], [13.34, 3.03, 14.51], [0.41, 13.07, 11.65], [12.37, 15.02, 11.96], [9.63, 0.6, 1.96], [9.39, 7.98, 12.56], [0.8, 4.4, 6.03], [4.33, 9.19, 3.85], [10.84, 9.28, 4.67], [2.57, 8.34, 14.66], [13.87, 12.28, 2.22], [13.41, 2.4, 9.46], [6.4, 3.47, 10.25], [8.37, 13.31, 5.12], [13.66, 11.29, 5.45], [10.93, 2.0, 13.37], [6.78, 10.65, 6.93], [6.42, 4.98, 14.22], [13.66, 6.39, 6.6], [6.95, 14.11, 14.06], [4.07, 13.49, 0.51], [4.46, 8.12, 12.55], [8.78, 10.31, 9.31], [7.82, 2.9, 0.51], [5.42, 1.18, 2.9], [7.65, 7.9, 10.15], [1.72, 10.75, 13.36], [0.39, 14.34, 14.13], [4.81, 4.54, 5.29], [9.99, 11.43, 12.78], [0.72, 5.07, 0.52], [6.55, 6.05, 2.8], [11.29, 14.73, 15.05], [3.33, 3.98, 8.39], [8.15, 6.57, 6.55], [11.43, 8.38, 7.32], [9.95, 13.92, 11.28], [2.49, 6.08, 4.53], [5.45, 11.08, 0.14], [1.75, 9.13, 7.35], [4.76, 14.99, 6.9], [0.61, 9.34, 11.28], [7.38, 13.73, 7.68], [7.72, 13.86, 1.62], [3.97, 1.74, 13.83], [0.65, 9.46, 4.9], [14.68, 6.76, 2.55], [10.58, 2.23, 9.06], [13.04, 10.54, 8.02], [13.78, 15.15, 5.7], [14.41, 14.97, 2.62], [6.43, 10.58, 2.67], [7.89, 7.27, 0.6], [0.26, 6.89, 13.64], [10.37, 4.97, 9.39], [4.59, 0.62, 10.27], [1.39, 15.11, 8.78], [1.8, 14.08, 3.79], [5.69, 8.28, 7.8], [4.82, 13.54, 4.5]]}}, "density": {"method": "The volume that VASP's r²SCAN+rVV10 gave after the learned potential's quench.", "known_error": "It was about 4% under the measured density in 32 chalcogenide glasses and films.", "g_per_cm3": 5.6}, "thermal_conductivity": {"method": "Calculated by the harmonic theory of Allen and Feldman, in r²SCAN+rVV10 without spin, by our plane-wave PAW DFT code. That relaxed the cell's atoms again at its volume, to 0.003 eV/Å, and found its force constants by perturbation theory, at 300 eV and Γ. They were interpolated to 4×4×4 wavevectors. The long-ranged forces of the Born charges are left out in this cell, where the filled and empty levels at that k-point, which may be a defect's, lie within 0.5 eV, and the levels there are smeared by 0.05 eV. A mode's diffusivity sums its couplings to the others by the heat flux, and we gave that sum's delta function a Gaussian's standard deviation of 0.26 meV, which is four spacings of the lower half of the modes. The modes have Bose–Einstein statistics, and the structure is frozen at every temperature. Anharmonicity, the long free paths of sound waves, any electrons' heat and a film's interfaces are left out.", "known_error": "It usually reads low, and it failed its check on changes. For about 35 chalcogenide glasses and films at room temperature, it gave a median of about 0.75 of the measured value, and 0.6 to 1.15 for eight in ten. Most bulk selenides read about 0.7, as did Ge₂Sb₂Te₅, the best-measured film, while one laboratory's films and two Te-rich glasses mostly read high. It followed the changes among bulk Ge–Ga–Se glasses, but among like tellurides it did worse than assuming none. Other temperatures are unchecked, and many such glasses soften or crystallise below 600 K.", "at_300_k_w_per_m_k": 0.137, "along_x_y_and_z_at_300_k_w_per_m_k": [0.138, 0.143, 0.13], "by_temperature_w_per_m_k": {"100 K": 0.13, "150 K": 0.134, "200 K": 0.136, "250 K": 0.137, "300 K": 0.137, "400 K": 0.138, "500 K": 0.138, "600 K": 0.138}}, "run_times": ["r²SCAN+rVV10 relaxation, perturbation theory and Allen–Feldman sums in our DFT code (100 atoms): 3,468 s on 16 vCPUs (AMD EPYC)."]}